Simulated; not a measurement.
{"formula": "Ag2InAlSe4", "space_group": "I-4", "property": "point defect", "of": {"defect": "Sr on Ag's site", "site": ["Ag", "2c", 0, 0.5, 0.25]}, "method": {"name": "r²SCAN+rVV10 supercell at one k-point, searched from several starting structures in PBEsol, corrected for its size, and set against HSE06's band edges", "program": "VASP 6.6.1, with our DFT code for the band edges and the permittivity, and pydefect 0.10.1 for the correction", "known_error": "Twenty donors' levels were 0.15 eV from measured ones on average, but the seven deeper than 0.1 eV were 0.4 off and the worst 1.4; formation energies were 0.5 eV off for Schottky and Frenkel pairs, nearly all in halides, and a like calculation of neutral oxygen vacancies was 0.8 eV off."}, "notes": ["Only the nearest neighbours are listed, so longer bonds may be left out.", "The remaining notes are on the crystal's structure and ground state.", "r²SCAN+rVV10 puts Cu's and Ag's filled d levels too high, so such a compound's gap is typically 0.6 to 1.1 eV too narrow, and can close."], "caution": "Some of these results are doubtful; see the notes after them.", "structure": {"cell": {"a": 6.051, "c": 11.316}, "sites": [["Ag", "2a", 0, 0, 0], ["Ag", "2c", 0, 0.5, 0.25], ["In", "2b", 0, 0, 0.5], ["Al", "2d", 0, 0.5, 0.75], ["Se", "8g", 0.2292, 0.2652, 0.632]], "relaxed_in": "r²SCAN+rVV10", "starting_structure": "a calculated one from the Materials Project"}, "values": {"stable_charges": null, "transition_levels": null, "formation_energy_with_fermi_level_at_valence_band_top_eV": null, "formation_energy_with_fermi_level_in_mid_gap_eV": null}, "ground_state": {"method": "r²SCAN+rVV10", "program": "our DFT code", "energy_above_hull_meV_per_atom": 1, "magnetic_order": "none"}, "notes_on_the_results": {"notes": ["Charges from +1 to −1 were calculated, in a supercell of 48 atoms whose images lie 11.1 Å apart. There, at one mean-value k-point, away from Γ, VASP relaxed nine defect structures with PBEsol, and then, with r²SCAN+rVV10, the best at each charge that the defect held. A relaxation stops, often at its first step in the second functional, once it is predicted to gain under 4 meV more in the first or 8 meV in the second, and that gain is counted. One that runs out of steps may have up to 50 meV left. The size correction (after Kumagai and Oba) uses a static permittivity of 9.6 to 9.7 by axis. Of two sites it is on the one that is lowest at a charge of +1, by 0.15 eV in PBEsol. Its other charges were started only there, and on another site its levels may differ.", "The band edges are HSE06's, by our DFT code, 1.6 eV apart. Aligned by the mean electrostatic potential, HSE06's valence-band top lies 0.38 eV below r²SCAN+rVV10's, and its conduction-band bottom 0.21 eV above r²SCAN+rVV10's, whose gap is 1.01 eV with the supercell's settings. Unless it is said below, a deep level stays put while those edges move, so its depth changes by that edge's shift.", "The defect's levels aren't settled, since at a charge of −1 the whole cell rearranged. Started from the same rearrangement, the perfect supercell gains nothing that matters in PBEsol, so the rearrangement is the defect's own, and reaches too far for this cell.", "The study goes on without counting those runs of the defect, so none of the numbers below is settled. That leaves no calculated state at a charge of −1, though one there may be stable. It may lie far lower, so any formation energy below may be far too high, and any charge beyond those that were calculated is a guess. As the Fermi level rises through the gap, the defect's charge goes from +1 to 0. (+1/0) is shallow: no deeper state of its electron was found, and a hydrogen-like model with a calculated band mass of 0.14 free-electron masses binds it by roughly 0.02 eV.", "At a charge of +1, it has 4 Se at 2.92 Å, where Ag had 4 Se at 2.65 Å.", "Formation energy, not settled: 1.25 eV with the Fermi level in mid-gap (0.45 eV at the valence-band top and 2.03 eV at the conduction-band bottom), under the conditions of growth that favour the defect most, with chemical potentials, counted from the elements at 0 K, of −4.58 eV for Sr and 0.00 eV for Ag, in equilibrium with elemental Ag, solid AgInSe₂ from the Materials Project and solid SrAl₂Se₄ from the Materials Project.", "At a charge of −1 at least one starting structure didn't settle, or rearranged the whole cell, and is left out. At a charge of −1 the extra electrons spread widely from each of the search's usual starting structures that settled in PBEsol, whose conduction band lies too low. So four distorted starting structures were relaxed again at a k-point where that band lies 0.46 eV higher. The lowest structure that kept those electrons localised is the best at that charge back at the usual k-point, but its distortion reaches too far for this cell. A DX centre isn't ruled out.", "These further numbers aren't settled. A state at a charge of −1 isn't counted, since the whole cell rearranged. If it is counted, then by r²SCAN+rVV10's own states, at +1 and −1, the uncounted state at a charge of −1 misses being stable by 0.43 eV."]}, "run_times": {"this_property": ["Our DFT code, r²SCAN single point, 2 runs (8 atoms): 12 s (200 k-points) and 14 s (4×4×4 k-mesh) on 4 vCPUs.", "Our DFT code, r²SCAN single point with band energies, 3 runs (8 atoms): from 7 s (5×5×5 k-mesh, bands at 4 k-points) to 13 s (4×4×4 k-mesh, bands at 3 k-points) on 4 vCPUs, summing to 31 s.", "Our DFT code, HSE06 single point with band energies (8 atoms, 75 k-points, bands at 2 k-points): 43 s on 16 vCPUs (AMD EPYC).", "Our DFT code, r²SCAN DFPT Γ-point phonons, permittivity and Born charges with their ground state (8 atoms, 5×5×5 k-mesh, 8×8×8 k-mesh for the density and further k-points of its own for the field's response): 3.4 min on 4 vCPUs (AMD EPYC).", "pydefect, finite-size charge corrections, 14 runs: 2 s each on 4 vCPUs, summing to 28 s.", "Its runs, timed or not, include those on the perfect crystal, and any on an element, but not those behind its hull of competing phases."]}}